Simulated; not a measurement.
{"material": "amorphous Sb₂₂Ge₂₀Se₅₈", "family": "selector and phase-change alloys", "design": {"base": "Se", "second": "Ge", "second_percent": 20, "third": "Sb", "third_percent": 22, "fourth": null, "fourth_percent": 0}, "nominal_atomic_percent": {"Ge": 20.0, "Sb": 22.0, "Se": 58.0}, "method": "One cell of this glass, which learned potentials quenched from the melt and DFT then relaxed. One cell's values scatter about the glass's. The melts were cooled under a load, which was chosen to bring six trial glasses near their measured densities. So fast a quench leaves more disorder than a real glass has, and the composition may really crystallise or unmix. VASP then calculated the cells in r²SCAN+rVV10 at one k-point, without spin. A learned potential proposes how the ions follow a strain or a field, and directions in which it slides are pinned. That can leave one cell's modulus a fifth too high. The moduli are Voigt's averages, an upper bound. Neighbours are counted within 0.4 Å of the sum of their covalent radii but not across four-membered rings, and their means are over the atoms. The mean bond length averages each kind of bond's median. The formation energy is from the elements' crystals and molecules, with no correction. The electrons' responses are plain r²SCAN's. The spectrum is of independent electrons on a finer mesh, with the empty bands raised by HSE06's shift. Tauc's line is fitted where α is 100,000 to 400,000 per cm. The index is at 1550 nm, from that spectrum alone. The index leaves out the defects' absorption, below the Tauc gap or under 0.25 eV in r²SCAN. A nearly gapless cell's index can be a fifth from the others'.", "check_against_measurements": {"summary": "Against measurements on chalcogenide films and glasses, this method's mean error, and its root-mean-square error in a change, were: density 3% low and 4% (32 cases, and 1 with no value); Young's modulus 14% low and 20% (32 cases); index 7% high and 11% (18 cases); dielectric constant κ 4% high and 24% (8 cases, and 2 with no value); Tauc gap 22% low and 29% (27 cases). Over amorphous materials of all sorts, they were 1% high and 2% for 50 bond lengths, and 1% high and 13% for 53 coordination numbers. Between like materials the Tauc gap did no better than predicting no change. There were too few cases to judge dielectric constant κ. No formation energy or thermal conductivity was compared.", "properties": {"density": {"bar": "met", "least_change_taken_as_resolved": "10%"}, "Young's modulus": {"bar": "missed, with an error in a change of 20%, against a bar of 13% and 44% for predicting no change", "least_change_taken_as_resolved": "22%"}, "refractive index": {"bar": "missed, with an error in a change of 11%, against a bar of 3.5% and 22% for predicting no change", "least_change_taken_as_resolved": "13%"}, "mean bond length": {"bar": "missed, with an error in a change of 2.7% among films, against a bar of 2% and 22% for predicting no change", "least_change_taken_as_resolved": "4%"}, "mean coordination number": {"bar": "missed, with an error in a change of 13% (15% among films), against a bar of 10% and 69% for predicting no change", "least_change_taken_as_resolved": "17%"}}, "failed": {"Tauc gap, between like materials": "an error in a change of 29%, against a bar of 9% and 24% for predicting no change"}}, "atoms_in_the_cell": {"Ge": 20, "Sb": 22, "Se": 58}, "density_g_per_cm3": 4.788, "youngs_modulus_gpa": 22.584, "mean_coordination": 2.64, "mean_bond_length_angstrom": 2.516, "formation_energy_ev_per_atom": -0.171, "refractive_index": 3.177, "tauc_gap_ev": 1.183, "bulk_modulus_gpa": 16.755, "shear_modulus_gpa": 8.854, "hse06_gap_between_levels_at_gamma_ev": 1.054, "failures": ["It gave no response to a field. Its Born charges missed their sum rule by over 0.1 e an atom, as a stalled run's can, and it is left out."], "structure_from_the_learned_potential": {"cubic_cell_side_angstrom": 14.375, "positions_angstrom": {"Ge": [[9.878, 4.281, 5.019], [9.5, 11.046, 4.161], [13.905, 14.179, 11.586], [13.768, 8.081, 11.166], [8.92, 3.668, 8.488], [4.184, 8.803, 6.628], [8.38, 12.796, 9.836], [1.451, 2.171, 9.466], [6.957, 6.675, 5.591], [5.509, 14.239, 11.776], [5.847, 3.625, 11.851], [0.694, 2.511, 12.706], [6.05, 9.715, 3.639], [14.28, 2.583, 1.659], [12.078, 8.636, 4.584], [6.261, 3.723, 3.693], [2.743, 12.162, 7.099], [10.434, 9.984, 10.166], [8.309, 7.805, 12.198], [11.945, 9.942, 1.385]], "Sb": [[1.433, 6.345, 14.1], [6.042, 1.87, 8.587], [12.805, 2.387, 6.566], [8.657, 4.065, 11.906], [1.98, 0.44, 3.738], [12.394, 3.884, 4.135], [10.447, 0.273, 7.636], [0.247, 5.469, 5.085], [10.826, 7.133, 9.228], [9.757, 13.706, 1.611], [11.944, 7.284, 0.812], [12.061, 3.155, 10.578], [7.035, 11.063, 12.607], [13.765, 12.693, 7.062], [5.726, 6.234, 0.583], [0.881, 8.75, 7.836], [14.293, 11.751, 12.801], [1.81, 13.246, 0.12], [4.184, 1.528, 6.318], [11.107, 3.399, 0.778], [5.698, 13.67, 2.945], [3.634, 9.867, 0.233]], "Se": [[6.364, 8.208, 7.29], [10.501, 9.8, 5.915], [13.158, 7.393, 6.382], [11.941, 6.566, 11.522], [3.844, 9.776, 4.487], [6.258, 1.459, 4.656], [7.227, 10.77, 10.011], [9.204, 2.324, 13.749], [13.398, 1.081, 9.405], [1.12, 11.434, 5.508], [8.464, 4.304, 3.065], [5.872, 10.634, 1.44], [13.717, 0.253, 5.356], [10.726, 12.486, 10.103], [9.561, 10.266, 1.923], [3.228, 7.464, 1.409], [11.041, 1.459, 2.414], [10.969, 7.012, 3.21], [7.339, 0.31, 1.266], [4.708, 3.778, 9.739], [5.045, 3.93, 1.678], [13.342, 10.181, 3.335], [5.047, 1.739, 13.131], [9.872, 1.645, 9.827], [4.552, 12.205, 12.599], [12.165, 11.856, 14.295], [0.476, 3.921, 7.193], [4.762, 14.188, 9.561], [0.108, 14.277, 1.895], [1.988, 11.16, 1.73], [4.599, 13.293, 6.159], [1.088, 7.12, 9.822], [8.571, 5.967, 13.744], [8.347, 6.856, 10.005], [9.861, 9.552, 12.64], [3.852, 0.664, 1.847], [3.58, 10.323, 8.392], [5.385, 4.885, 5.595], [7.264, 11.259, 4.944], [1.855, 3.141, 0.227], [14.164, 6.214, 1.718], [7.885, 14.068, 11.803], [2.631, 7.052, 6.821], [11.338, 4.556, 8.371], [7.109, 7.605, 3.395], [12.938, 1.472, 13.144], [9.075, 2.35, 6.333], [10.243, 13.278, 4.165], [0.536, 4.073, 10.947], [1.862, 0.695, 11.653], [0.247, 8.642, 13.338], [8.047, 13.607, 7.63], [9.135, 6.143, 6.393], [4.593, 5.456, 12.767], [6.069, 8.594, 12.473], [1.393, 13.359, 8.628], [1.452, 2.991, 3.595], [13.011, 9.989, 10.024]]}}, "structure_relaxed_by_dft": {"cubic_cell_side_angstrom": 14.456, "positions_angstrom": {"Ge": [[10.373, 5.051, 4.368], [9.557, 11.055, 4.112], [13.88, 13.94, 11.612], [13.554, 8.074, 11.246], [8.966, 3.971, 8.161], [3.94, 8.932, 6.789], [8.385, 12.83, 9.889], [1.452, 2.293, 9.55], [6.54, 6.452, 6.139], [5.422, 14.305, 11.772], [5.831, 3.637, 11.923], [0.771, 2.358, 12.75], [6.062, 9.461, 3.806], [0.081, 2.532, 1.699], [12.228, 8.614, 4.605], [6.648, 4.045, 3.836], [2.739, 12.405, 7.013], [10.524, 10.028, 10.448], [8.201, 7.86, 12.331], [12.183, 9.961, 1.391]], "Sb": [[1.475, 6.106, 14.113], [6.257, 1.835, 8.748], [12.798, 2.68, 6.556], [8.576, 4.146, 11.922], [2.03, 0.595, 4.065], [12.658, 3.698, 3.88], [10.376, 0.563, 7.688], [0.472, 5.169, 4.745], [10.59, 7.276, 9.2], [9.724, 13.741, 1.477], [12.188, 7.348, 0.541], [12.129, 3.113, 10.635], [6.956, 11.159, 12.648], [13.803, 12.971, 6.943], [5.723, 6.188, 0.716], [0.455, 8.748, 7.717], [0.378, 11.893, 13.265], [2.177, 13.472, 0.38], [4.636, 1.68, 6.313], [10.867, 3.397, 0.73], [5.932, 13.869, 3.173], [3.707, 9.84, 0.421]], "Se": [[6.008, 8.218, 7.615], [10.748, 9.972, 5.871], [13.125, 7.221, 6.323], [11.645, 6.721, 11.591], [3.849, 9.826, 4.583], [6.714, 1.471, 4.751], [7.131, 10.863, 10.058], [9.232, 2.231, 13.55], [13.552, 1.426, 9.268], [1.109, 11.743, 5.403], [9.075, 4.361, 2.389], [6.132, 9.891, 1.466], [13.558, 0.476, 5.262], [10.676, 12.464, 10.365], [9.759, 10.251, 1.888], [3.1, 7.401, 1.417], [11.266, 1.299, 2.181], [10.978, 7.191, 3.122], [7.36, 0.387, 1.243], [4.879, 3.845, 9.747], [5.311, 3.889, 1.75], [13.638, 10.011, 3.317], [5.013, 1.728, 13.161], [10.007, 1.584, 10.068], [4.453, 12.293, 12.604], [12.549, 11.9, 0.057], [0.596, 3.946, 7.045], [4.72, 14.326, 9.535], [0.357, 14.331, 2.099], [2.614, 11.482, 2.083], [4.714, 13.391, 6.179], [0.681, 7.157, 9.757], [8.49, 5.983, 13.845], [8.178, 6.996, 10.097], [9.708, 9.636, 12.866], [3.991, 0.838, 2.306], [3.281, 10.546, 8.423], [4.928, 4.734, 5.857], [7.342, 11.015, 5.029], [2.039, 3.038, 0.149], [14.137, 5.87, 1.54], [7.804, 14.162, 11.804], [2.349, 7.194, 6.839], [11.395, 4.728, 8.482], [6.92, 7.234, 3.865], [13.117, 1.379, 13.222], [9.507, 2.501, 6.202], [9.986, 13.383, 4.056], [0.631, 4.136, 11.194], [1.797, 0.533, 11.608], [14.448, 8.347, 13.467], [8.077, 13.714, 7.719], [8.812, 6.116, 6.77], [4.66, 5.489, 12.872], [5.965, 8.706, 12.547], [1.383, 13.73, 8.421], [1.892, 3.194, 3.453], [13.015, 10.223, 10.5]]}}, "run_times": ["melt and quench on a learned NEP in LAMMPS, and an anneal on PET-MAD-S 1.6, 6 runs (100 atoms): 842 to 868 s each on 4 vCPUs (AMD EPYC).", "r²SCAN+rVV10 relaxation in VASP, 6 runs (100 atoms): 907 to 1,807 s each on 16 vCPUs (AMD EPYC, Intel Xeon).", "r²SCAN response to a field in VASP, 4 runs (100 atoms): 1,344 to 3,340 s each on 16 vCPUs (AMD EPYC, Intel Xeon).", "r²SCAN+rVV10 force constants in VASP, 3 runs (100 atoms): 449 to 836 s each on 16 vCPUs (AMD EPYC, Intel Xeon).", "r²SCAN+rVV10 elastic constants in VASP, 6 runs (100 atoms): 702 to 1,166 s each on 16 vCPUs (Intel Xeon).", "HSE06 levels in VASP, 4 runs (100 atoms): 146 to 180 s each on 16 vCPUs (Intel Xeon).", "r²SCAN optical spectrum in VASP, 4 runs (100 atoms): 351 to 635 s each on 16 vCPUs (AMD EPYC, Intel Xeon)."]}